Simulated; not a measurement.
{"formula": "Ag2CdSiTeS3", "space_group": "Cm", "property": "lattice thermal conductivity", "of": {"temperature_K": 600}, "method": {"name": "the phonons' Boltzmann equation with three-phonon, four-phonon and isotope scattering, and wave-like tunnelling between branches, on forces from r²SCAN", "program": "The DFT code, phono3py 4.13 and FourPhonon 1.3, with our own scripts for the force constants", "known_error": "In our tests near 300 K, some in PBEsol, crystals that were too anharmonic for this method or had imaginary modes came out at 0.3 to 4 times the measured value."}, "notes": ["Te and S are ordered here on sites with like surroundings, over which a real sample may mix them at random. The conductivity is the ordered model's. Scattering by disorder is left out, so the disordered alloy's may be several times lower, above all where it mixes unlike masses.", "An element's sites are numbered in the order in which the structure lists them.", "Wavevectors q are in the reciprocal axes of the conventional cell.", "The values leave out spin–orbit coupling.", "The remaining notes are on the crystal's structure and ground state.", "r²SCAN puts Cu's and Ag's filled d levels too high, so such a compound's gap is typically 0.6 to 1.1 eV too narrow, and can close."], "caution": "Some of these results are doubtful; see the notes after them.", "values": {"conductivity_W_per_m_K": null}, "structure": {"cell": {"a": 8.236, "b": 7.94, "c": 7.135, "beta": 123.92}, "sites": [["Ag", "4b", 0, 0.2085, 0], ["Cd", "2a", 0.4714, 0, 0.4702], ["Si", "2a", 0.9532, 0, 0.4617], ["Te", "2a", 0.3198, 0, 0.7367], ["S", "2a", 0.8454, 0, 0.6725], ["S", "4b", 0.3625, 0.2832, 0.2453]], "relaxed_in": "r²SCAN", "starting_structure": "a calculated one from the Open Quantum Materials Database"}, "ground_state": {"method": "r²SCAN", "program": "dft", "energy_above_hull_meV_per_atom": 72, "magnetic_order": "none"}, "notes_on_the_results": {"notes": ["The conductivity isn't settled, since in displacements as large as thermal motion's at 600 K the cubic forces are 31.1% of the harmonic ones, and we trust force constants of the lattice at rest only up to 30%. The fitted force constants give no imaginary phonon.", "Its phonons' widths are on average 14.5% of their frequencies, where we trust this perturbation theory only up to 8%. Without four-phonon scattering, whose calculated rates are unsure once they are so high, the mean width would be 7.8%. The solution itself came to 0.36 W/(m K), as a mean over directions. That and the figures below may be far off, and count as no values. In our tests, crystals that were too anharmonic mostly came out at 0.4 to 0.9 times their measured conductivities, but CuI at 4 times. The force constants were fitted to the forces in 178 randomly displaced supercells, with Born charges found by perturbation theory with r²SCAN.", "By direction, the solution came to 0.38 W/(m K) along a, 0.37 along b and 0.36 along c, and its principal values are 0.33, 0.37 and 0.38. The lowest lies 13° from the normal to a and b.", "The heat capacity is 1.67 MJ/(m³ K). In displacements as large as classical thermal motion's, the cubic forces are 31% of the harmonic ones. The strongest bonds set that figure, which says little of a loosely held atom. Over all the modes, most of which carry little heat, the phonons' widths are on average 14.5% of their frequencies, and would be 7.8% without four-phonon scattering. Four-phonon collisions make 43% of the scattering of those that carry the heat.", "Half of the heat is carried by phonons below 22 cm⁻¹, and nine tenths below 91, in a spectrum that reaches 520 and whose widest gap runs from 321 to 416. Half is carried by free paths of over 7.1 nm, in modes that hold 0.35% of the heat capacity. Half is carried by phonons that are faster than 1.5 km/s, and half by those that live longer than 4.5 ps. These medians follow whichever modes still carry the heat, so more scattering can raise them.", "By frequency, in steps of 25 cm⁻¹ from zero, the shares of the heat are 57, 20, 9, 5, 0, 2, 1, 0 and 1%, with 5% above 225. By branch, counted from the lowest at each wavevector, the first 6 carry 25, 37, 9, 2, 4 and 3%, and the other 18 together 20%.", "These are the 8 modes with the largest shares of the heat on this mesh of 1,458 wavevectors, each with its number of equivalent wavevectors, its frequency, speed and lifetime, and their joint share: branch 1 at q = (0, 1/9, 0), ×2, 6 cm⁻¹, 1.4 km/s, 69 ps, 3.3%; branch 2 at q = (1/9, 0, 0), ×2, 9 cm⁻¹, 1.6 km/s, 44 ps, 3.3%; branch 1 at q = (1/9, 0, −1/9), ×2, 9 cm⁻¹, 1.8 km/s, 34 ps, 3.2%; branch 2 at q = (1/9, 0, −1/9), ×2, 9 cm⁻¹, 1.6 km/s, 37 ps, 2.9%; branch 2 at q = (0, 1/9, 0), ×2, 11 cm⁻¹, 2.4 km/s, 19 ps, 2.8%; branch 3 at q = (1/9, 0, 0), ×2, 23 cm⁻¹, 3.9 km/s, 6.0 ps, 2.7%; branch 2 at q = (0, 0, 1/9), ×2, 12 cm⁻¹, 1.9 km/s, 21 ps, 2.3%; branch 1 at q = (1/9, 1/9, 0), ×4, 11 cm⁻¹, 1.8 km/s, 14 ps, 2.2%. The modes nearest Γ also stand for the longer waves that the mesh misses, so their shares, and those of the lowest frequencies, depend on the mesh. The four-phonon rates are sampled at random, so the lifetime and share of a mode that is scattered mostly that way can be far off.", "It would be 56% higher without four-phonon scattering, the same with one isotope of each element, and the same by relaxation times, which treat every collision as resisting the flow. Tunnelling between modes gives 50% of it, or 0.18 W/(m K), which is left out of the shares of the heat above. Our own correction for the longest sound waves, which phono3py's mesh samples poorly, gives 8% of the conductivity. In grains of 100 nm, whose walls scatter every phonon, it is 0.34 W/(m K), or 94% as much. Of the heat in those grains, tunnelling aside, half is carried below 25 cm⁻¹ and nine tenths below 140, and the lowest three branches carry 66%. With the bulk crystal's tunnelling, the conductivity within such a grain is 0.35 W/(m K) along a, 0.35 along b and 0.33 along c. Tunnelling isn't calculated again for the mean values without four-phonon scattering, with one isotope of each element and in grains, but is held at 0.18 W/(m K).", "By the fitted force constants, the lowest optical mode at Γ is 36 cm⁻¹, moving the atoms mostly along b, with 48% of its kinetic energy on Cd, 34% on Ag and 11% on S (11% on S2); and the lowest mode of the waves that double the cell, at q = (1/2, 1/2, 1/2), is 22 cm⁻¹, with 62% of its kinetic energy on Ag, 17% on Te and 12% on Cd. Under 40 cm⁻¹ the fit can be off by tens of cm⁻¹, and can hide a weak instability.", "At 600 K its phonons are strongly damped. Heat then also shifts their frequencies, which is left out, and can change the value by a third or more.", "A separate calculation of its harmonic spectrum, by frozen waves, found no imaginary mode at its own wavevectors."]}, "run_times": {"this_property": ["Drawing of randomly displaced supercells: 1 s on 4 vCPUs (Intel Xeon).", "r²SCAN single point, 96 runs: from 10 s (40 atoms, 9 k-points) to 22 s (24 atoms, 32 k-points) on 16 vCPUs (AMD EPYC), summing to 20 min.", "r²SCAN single point, 86 runs: from 15 s (24 atoms, 9 k-points) to 48 s (40 atoms, 6 k-points) on 4 vCPUs (AMD EPYC), summing to 34 min.", "r²SCAN DFPT permittivity and Born charges with their ground state (8 atoms, 128 k-points, 432-point k-mesh for the density and further k-points of its own for the field's response): 2.6 min on 16 vCPUs (Intel Xeon).", "phono3py and FourPhonon, phonon Boltzmann transport with three-phonon scattering and randomly sampled four-phonon processes, after a fit of force constants to given forces (8 atoms, 1,458 three-phonon q-points): 10 min on 16 vCPUs (AMD EPYC).", "Together these used 11 vCPU-hours."]}}